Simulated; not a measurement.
{"formula": "Mg2ZnN2", "space_group": "I4/mmm", "property": "point defect", "of": {"defect": "Zn on Mg's site"}, "method": {"name": "r²SCAN supercell at one k-point, searched from several starting structures in PBEsol, relaxed in VASP, given its energies by single points in our DFT code, corrected for its size, and set against HSE06's band edges", "program": "VASP 6.6.1 for the supercells' structures, with our DFT code for their energies, our DFT code for the band edges and the permittivity, and pydefect 0.10.1 for the correction", "known_error": "This sort of defect wasn't checked systematically, but donors' levels deeper than 0.1 eV were 0.4 eV from measured ones on average, and anion vacancies' 0.6 eV; formation energies were 0.5 eV off for Schottky and Frenkel pairs, nearly all in halides, and a like calculation of neutral oxygen vacancies was 0.8 eV off. All those tests but the oxygen vacancies' had VASP's energies for the supercells, and not our DFT code's. The cells weren't relaxed again in our DFT code, which would usually change the energies only slightly."}, "notes": ["Charges from +2 to −2 were calculated, in a supercell of 65 atoms whose images lie 10.0 Å apart. There, at one mean-value k-point, away from Γ, VASP relaxed 15 defect structures with PBEsol, and then, with r²SCAN, the best at each charge that the defect held. A relaxation stops, often at its first step in the second functional, once it is predicted to gain under 4 meV more in the first or 8 meV in the second, and that gain is counted. One that runs out of steps may have up to 50 meV left. The size correction (after Kumagai and Oba) uses a static permittivity of 11.7 to 12.7 by axis."], "caution": "Some of these results are doubtful; see the notes after them.", "structure": {"cell": {"a": 3.128, "c": 12.132}, "sites": [["Mg", "4e", 0, 0, 0.3277], ["Zn", "2a", 0, 0, 0], ["N", "4e", 0, 0, 0.1504]], "relaxed_in": "r²SCAN", "starting_structure": "a calculated one, made by putting other elements into a structure from the Materials Project or the Crystallography Open Database and relaxing it with the learned potential PET-OMat"}, "values": {"host_band_gap_eV": 1.33, "stable_charges": [0], "transition_levels": [], "formation_energy_with_fermi_level_at_valence_band_top_eV": {"+1": 0.66, "0": 0.56}, "formation_energy_with_fermi_level_in_mid_gap_eV": 0.56, "growth_for_these_energies": {"chemical_potentials_from_elements_at_0_K_eV": {"Zn": 0.0, "Mg": -1.33}, "in_equilibrium_with": ["the phases into which the crystal would decompose, in its place", "elemental Zn", "solid Mg₃N₂ from the Materials Project", "solid Mg₅Zn₄N₆ from our own calculations"]}}, "ground_state": {"method": "r²SCAN", "program": "our DFT code", "energy_above_hull_meV_per_atom": 62, "magnetic_order": "none"}, "notes_on_the_results": {"notes": ["Aligned by the mean electrostatic potential, HSE06's valence-band top lies 0.57 eV below r²SCAN's, and its conduction-band bottom 0.01 eV above r²SCAN's, whose gap is 0.75 eV with the supercell's settings. Unless it is said below, a deep level stays put while those edges move, so its depth changes by that edge's shift.", "The formation energies and levels are from single points in our DFT code with r²SCAN, at the same k-point, on the structures that VASP relaxed: the perfect cell's and the defect's at charges of +1 and 0. The elements' energies are our DFT code's too, as the chemical potentials are. The structures, the spins and the orbitals that decide which states count are VASP's. So are r²SCAN's own gap and band edges above.", "The defect is neutral at every Fermi level, with no level in the gap. No positive state was found to be stable in the gap (though the crossing (+1/0) lies only 0.10 eV inside the valence band).", "At a charge of 0, it has 5 N at 2.13 to 2.23 Å, where Mg had 5 N at 2.15 to 2.23 Å.", "By these energies the crystal can't form from N₂ at 1000 K and 1 bar (−1.03 eV for N), so, of the growths that its competing phases allow, the one that needs the least of that gas is taken, whether or not it is the best. These energies put the crystal 45 meV per atom above its competing phases of other formulas, so it is taken as level with them, which narrows the chemical potentials' range or fixes them.", "At a charge of +1, where it isn't stable, the last carriers may be the band's own, which only so small a cell holds near the defect. An electron that might trap itself beside it wasn't sought. Only the nearest neighbours are listed, so longer bonds may be left out.", "The remaining notes are on the crystal's structure and ground state.", "The crystal lies 62 meV per atom above another structure of this formula, one from our own calculations in space group I4/mmm too but with its atoms arranged differently.", "At its size, the gap in r²SCAN is typically 20 to 40% too narrow, by our tests, and can be under half the real one."]}, "run_times": {"this_property": ["Our DFT code, r²SCAN single point (5 atoms, 144 k-points): 3 s on 4 vCPUs (Intel Xeon Platinum 8488C).", "Our DFT code, HSE06 single point with band energies (5 atoms, 243 k-points, bands at 2 k-points): 17 s on 16 vCPUs (Intel Xeon).", "Our DFT code, r²SCAN single point with band energies (5 atoms, 486 k-points, bands at 4 k-points): 3 s on 4 vCPUs (Intel Xeon 6975P-C).", "Our DFT code, r²SCAN DFPT Γ-point phonons, permittivity and Born charges with their ground state (5 atoms, 400 k-points, further k-points of its own for the field's response): 14 s on 16 vCPUs (AMD EPYC).", "pydefect, finite-size charge corrections, 13 runs: 1 to 2 s each on 4 vCPUs, summing to 24 s.", "Our DFT code, r²SCAN single point, 3 runs (65 atoms, 1 k-point): from 15 s to 31 s (spin-polarised, charged cell) on 4 vCPUs (Intel Xeon), summing to 63 s.", "Its runs, timed or not, include those on the perfect crystal, and any on an element, but not those behind its hull of competing phases."]}}